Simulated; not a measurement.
{"formula": "V2Ru3Rh3", "space_group": "Pmmm", "property": "magnetic ground state among collinear orders", "method": {"name": "r²SCAN", "program": "dft", "known_error": "On metals with no moment on V to Ni or in an f shell in our tests, it told rightly whether a magnet has a net moment or is an antiferromagnet in 4 of 7, gave moments to 7 of 18 that have no magnetic order, and made weak magnets' moments several times too large. Its competing phases and elements may have used any of our builds. Put on one zero, their energies agreed within 0.13 meV per atom in nine of ten, but about one magnetic run in fifty ended in another state."}, "notes": ["The moments are spins alone, and a site's is that within a sphere whose radius is about 0.4 of its atom's shortest bond.", "A label such as Ru1 counts that element's sites, in the structure's order."], "caution": "Some of these results are doubtful; see the notes after them.", "values": {"magnetic_order": "ferromagnetic", "kind_of_order_is_decided_in_this_method": false, "net_moment_μB_per_formula_unit": 0.28, "magnetisation_T": 0.03, "site_moments_μB": {"V": -0.07, "Ru1": 0.06, "Ru2": 0.19, "Ru3": 0.05, "Rh1": 0.04, "Rh2": 0.03}, "spin_polarisation_at_fermi_level_percent": -2, "list_of_orders": [{"order": "parallel spins (0.3 μB on Ru)", "energy_meV_per_magnetic_atom": 0}, {"order": "no moments", "energy_meV_per_magnetic_atom": 0.4}]}, "structure": {"cell": {"a": 3.773, "b": 3.777, "c": 7.543}, "sites": [["V", "2q", 0, 0, 0.2478], ["Ru", "1b", 0.5, 0, 0], ["Ru", "1d", 0.5, 0, 0.5], ["Ru", "1e", 0, 0.5, 0], ["Rh", "1g", 0, 0.5, 0.5], ["Rh", "2t", 0.5, 0.5, 0.2508]], "relaxed_in": "r²SCAN", "starting_structure": "a calculated one from the Alexandria database"}, "ground_state": {"method": "r²SCAN", "program": "dft", "energy_above_hull_meV_per_atom": 47}, "notes_on_the_results": {"notes": ["By their coarse meshes of k-points, the list's energies can be several meV off.", "The polarisation is averaged over about 0.1 eV, and is negative since it favours the minority spin.", "The magnetic order is undecided, since the lowest states are too close to rank with confidence. The values are for one of them. DFT often gives a metal weak moments that the real one lacks, so this one's may not be real.", "This is the lowest state found from nine collinear starts. The list's distances and energies, per magnetic atom, are from rougher runs with fewer k-points, on the structure relaxed from parallel spins. With the full k-points, and relaxed only where that promised a gain, the best other state lies 1.0 meV per magnetic atom higher. The atoms that count as magnetic here are 1/3 of the Ru."]}}